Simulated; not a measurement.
{"formula": "YPtP", "space_group": "P-6m2", "property": "electron–phonon coupling and superconductivity", "method": {"name": "Harmonic phonons and their coupling to the electrons by linear response in PBEsol, with spin–orbit coupling, and then the isotropic Eliashberg equations, with an assumed μ* of 0.13, the conventional value (arXiv:cond-mat/9604124), which we take at the phonons' root mean square energy", "program": "dft", "known_error": "In our tests on 11 heavy superconductors it gave 0.4 to 3.4 times the measured transition temperatures, and typically 0.8 times."}, "notes": ["The mesh of phonons stands for a supercell 12 Å wide. The electrons' smearing of 0.4 eV, with which the phonons were calculated, can hide a weak charge-density wave. For the sums over the Fermi surface, the phonons and their coupling were interpolated onto a much denser mesh.", "Our own script gets the gap at 0 K, which is Δ and not 2Δ, from the isotropic transition by Mitrović's fit, the coherence length from that gap, and the penetration depth from λ and the plasma energy, as means over directions for a crystal without defects.", "It's in PBEsol since the DFT code's linear response in r²SCAN doesn't take spin–orbit coupling."], "caution": "Some of these results are doubtful; see the notes after them.", "structure": {"cell": {"a": 4.101, "c": 3.92}, "sites": [["Y", "1a", 0, 0, 0], ["Pt", "1d", "1/3", "2/3", 0.5], ["P", "1f", "2/3", "1/3", 0.5]], "relaxed_in": "r²SCAN", "starting_structure": "a calculated one from the Materials Project"}, "values": {"electron_phonon_coupling_lambda": 0.47, "lambda_by_the_element_that_moves": {"Y": 0.15, "Pt": 0.19, "P": 0.13}, "three_lowest_branches_share_of_lambda_percent": 46, "most_strongly_coupled_share_of_the_zone_that_gives_half_of_lambda_percent": 33, "superconducting_temperature_K": 0.67, "superconducting_temperature_at_other_mu_star_K": {"0.10": 1.2, "0.16": 0.31}, "superconducting_temperature_anisotropic_K": 0.83, "superconducting_temperature_by_mcmillans_formula_K": 0.8, "superconducting_temperature_by_allen_and_dynes_formula_K": 0.81, "superconducting_gap_meV": 0.1, "london_penetration_depth_nm": 56, "coherence_length_nm": 810, "sommerfeld_coefficient_with_phonon_enhancement_mJ_per_K2_per_mol_of_formula_units": 4.1, "states_of_both_spins_at_fermi_level_per_eV_per_atom": 0.4, "plasma_energy_eV": 4.3, "root_mean_square_fermi_speed_1e6_m_per_s": 0.57, "coupling_weighted_logarithmic_mean_phonon_energy_meV": 13, "coupling_weighted_root_mean_square_phonon_energy_meV": 19, "lambda_times_mean_square_phonon_energy_meV2": 160, "phonon_energy_below_which_half_of_lambda_lies_meV": 15, "highest_phonon_energy_meV": 47}, "ground_state": {"method": "r²SCAN", "program": "dft", "energy_above_hull_meV_per_atom": 0, "magnetic_order": "none"}, "notes_on_the_results": {"notes": ["The values aren't for the structure given, but for the one to which it relaxes again in PBEsol without spin–orbit coupling, where its volume is 2.6% smaller.", "The anisotropic transition temperature is from equations that let the gap vary over the Fermi surface, and follow the density of states away from the Fermi level. At a quarter of that temperature, the middle 90% of the states at the Fermi level have gaps of 0.080 to 0.160 meV, a spread of 67% of their mean. With a transition under 1 K, that spread is unsure, and isn't among the values.", "With an eighth of the points on the mesh for the Fermi surface, λ comes out 1% higher, and the transition within 0.1 K. The full mesh's density of states is within 3% of the converged one. The phonons' own mesh wasn't refined. The phonons were calculated directly at none of the wavevectors that would double the primitive cell, so an instability there could be missed."]}, "run_times": {"this_property": ["PBEsol single point (3 atoms, 6×6×6 k-mesh): 4 s on 4 vCPUs (AMD EPYC).", "PBEsol relaxation, 2 runs (3 atoms): 11 s (810 k-points, 5 steps) and 17 s (4,352 k-points, 6 steps) on 4 vCPUs (AMD EPYC).", "PBEsol+SOC DFPT electron–phonon coupling with its ground state, Boltzmann resistivity and Eliashberg equations (3 atoms, 9×9×9 k-mesh, 3×3×3 q-mesh, 26×26×26 fine k- and q-mesh): 16 min on 60 vCPUs (Intel Xeon).", "Together these used 16 vCPU-hours."]}}